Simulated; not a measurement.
{"formula": "Ca3Au8Sn", "space_group": "R3m", "property": "relaxed structure and formation energy", "method": {"name": "r²SCAN", "program": "our DFT code", "known_error": "On alloys and other crystals with few anions or none in our tests, it missed measured formation enthalpies by 0.05 eV per atom and volumes by 1.5% on average. Its competing phases and elements may have used any of our builds. Put on one zero, their energies agreed within 0.13 meV per atom in nine of ten, but about one magnetic run in fifty ended in another state."}, "notes": ["A learned potential took the relaxation's first steps, and DFT finished it. No distortion of lower symmetry was looked for, except any that an order of spins or orbitals brings, so the crystal may be unstable against one.", "The values with spin–orbit coupling rest on a further run, with no atom moved. All the others leave it out. In our tests on six compounds, our DFT code and VASP differed by 0.01 eV per atom on average in the coupling's effect on the formation energy.", "The hull is built from a list of measured and predicted phases of these elements, in the same method. Most of those were relaxed by a learned potential and then loosely by DFT, which in a few left the potential's cell as it was.", "In our tests the cohesive energies of 22 transition metals missed by 0.4 eV per atom on average, and a compound carries its elements' errors in proportion.", "The states at the Fermi level are averaged over about 0.1 eV.", "A label such as Ca1 counts that element's sites, in the structure's order.", "The formation energy is relative to fcc Ca, fcc Au and grey Sn.", "Our list of phases has no other structure of this formula, so none was compared.", "r²SCAN puts grey tin, the reference for Sn, about 0.1 eV per atom too far below white tin, the metal (against the real difference in Mehl et al., arXiv:2010.07168). So a metal's formation energy can be about 0.1 eV too high for each Sn atom, as our fit to measured intermetallics also finds, with a wide scatter. That changes its energy above the hull only where elemental Sn is a competing phase."], "values": {"formation_energy_eV_per_atom": -0.544, "energy_above_hull_meV_per_atom": 85, "cohesive_energy_eV_per_atom": 3.62, "band_gap_eV": 0.0, "states_at_fermi_level_per_eV_per_atom": 0.28, "unenhanced_sommerfeld_coefficient_mJ_per_K2_per_mol_of_atoms": 0.66, "density_g_per_cm3": 11.96, "volume_Å3_per_atom": 20.99, "magnetic_order": "none", "formation_energy_with_spin_orbit_eV_per_atom": -0.557, "band_gap_with_spin_orbit_eV": 0.0, "states_at_fermi_level_with_spin_orbit_per_eV_per_atom": 0.27, "dimensions_of_bonding": 3, "is_polar": true, "nearest_neighbours_Å": {"Au–Au": 2.77, "Ca–Au": 3.15, "Au–Sn": 3.25}, "neighbours": {"Ca1": "12 Au (3 at 3.23, 3 at 3.25 and 6 at 3.42 Å), 3 Sn at 3.34 Å and 1 Ca at 3.60 Å", "Ca2": "12 Au (6 at 3.24, 3 at 3.29 and 3 at 3.32 Å) and 4 Ca (3 at 3.54 and 1 at 3.60 Å)", "Ca3": "12 Au (6 at 3.15, 3 at 3.33 and 3 at 3.48 Å), 1 Sn at 3.40 Å and 3 Ca at 3.54 Å", "Au1": "6 Au at 2.87 Å, 3 Ca at 3.25 Å and 3 Sn at 3.26 Å [icosahedron]", "Au2": "6 Au (3 at 2.79 and 3 at 2.80 Å) and 6 Ca (3 at 3.29 and 3 at 3.33 Å) [icosahedron]", "Au3": "6 Au at 2.77 to 2.87 Å, 5 Ca (2 at 3.24, 2 at 3.42 and 1 at 3.48 Å) and 1 Sn at 3.25 Å [icosahedron]", "Au4": "6 Au at 2.77 to 2.87 Å, 4 Ca (2 at 3.15, 1 at 3.23 and 1 at 3.32 Å) and 2 Sn at 3.41 Å [icosahedron]", "Sn": "12 Au (3 at 3.25, 3 at 3.26 and 6 at 3.41 Å) and 4 Ca (3 at 3.34 and 1 at 3.40 Å)"}, "lowest_mixture_of_other_formulas": [{"formula": "Ca2Au7", "space_group": "Cmcm", "share_of_atoms": 0.75, "formation_energy_eV_per_atom": -0.571, "structure_is_by_analogy": true}, {"formula": "CaAuSn", "space_group": "Pnma", "share_of_atoms": 0.25, "formation_energy_eV_per_atom": -0.802, "structure_is_from": "the Materials Project"}], "energy_above_that_mixture_meV_per_atom": 85}, "structure": {"cell": {"a": 5.593, "c": 27.901}, "sites": [["Ca", "3a", 0, 0, 0], ["Ca", "3a", 0, 0, 0.129], ["Ca", "3a", 0, 0, 0.5147], ["Au", "3a", 0, 0, 0.3188], ["Au", "3a", 0, 0, 0.8186], ["Au", "9b", 0.1652, 0.8348, 0.404], ["Au", "9b", 0.1683, 0.8317, 0.9001], ["Sn", "3a", 0, 0, 0.6366]], "relaxed_in": "r²SCAN", "before_relaxation": {"source": "a calculated one from the Alexandria database", "space_group": "R3m", "cell": {"a": 5.635, "c": 28.323}, "sites": [["Ca", "3a", 0, 0, 0], ["Ca", "3a", 0, 0, 0.1285], ["Ca", "3a", 0, 0, 0.5149], ["Au", "3a", 0, 0, 0.3186], ["Au", "3a", 0, 0, 0.8184], ["Au", "9b", 0.1654, 0.8346, 0.4035], ["Au", "9b", 0.1681, 0.8319, 0.9001], ["Sn", "3a", 0, 0, 0.6365]]}}, "notes_on_the_results": {"notes": ["No lower state came from starting with parallel spins."]}, "run_times": {"relaxation_and_ground_state": ["The learned potential PET-MAD, first guess at the structure, which DFT may not use (12 atoms): 12 s on 4 vCPUs (Intel Xeon).", "Our DFT code, r²SCAN single point, 5 runs (12 atoms): from 13 s (196 k-points, light settings) to 55 s (196 k-points, spin-polarised, light settings) on 4 vCPUs, summing to 2.4 min.", "Our DFT code, r²SCAN relaxation, 2 runs (12 atoms): 11 s (392 k-points, 4 steps) and 15 s (196 k-points, 5 steps) on 16 vCPUs.", "Our DFT code, r²SCAN single point with band energies (12 atoms, 196 k-points, bands at 98 k-points): 20 s on 16 vCPUs (AMD EPYC).", "Our DFT code, r²SCAN single point with density of states (12 atoms, 108 k-points, 864-point k-mesh for the density of states): 12 s on 16 vCPUs (AMD EPYC).", "Our DFT code, r²SCAN+SOC single point with density of states (12 atoms, 108 k-points, 864-point k-mesh for the density of states): 45 s on 16 vCPUs (AMD EPYC).", "Together these used 38 vCPU-minutes."]}}